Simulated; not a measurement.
{"formula": "MgMn2RuC", "space_group": "P4/mmm", "property": "magnetocrystalline anisotropy and orbital moments", "method": {"name": "r²SCAN with spin–orbit coupling, in the projected form, by second variation, summed by tetrahedra, without the spins' canting", "program": "dft", "known_error": "On 20 ferromagnetic metals in our tests, given their measured structures and orders, it had the measured easy direction for 16 and the anisotropy constant within a factor of two for 10, but another order can reverse its sign. r²SCAN has no unique form for spins that can tilt. On 60 random magnets with small cells, in the DFT code but with smearing, older PAW data and coarser k-meshes, the spin–orbit part in its multicollinear form, which we trust less, differed from the projected form's by a median of 21%, and had the other sign for 6."}, "notes": ["The anisotropy is for 0 K, and includes the dipolar energy. We haven't tested the orbital moments against measurements.", "The remaining notes are on the crystal's structure and ground state.", "r²SCAN can give a metal moments that are too large, or that the real one lacks, and can choose the wrong order.", "r²SCAN's large moments on Mn made several metals' volumes over 5% too large in our tests."], "values": {"anisotropy_constant_MJ_per_m3": -1.96, "anisotropy_energy_meV_per_magnetic_atom": -0.4, "easy_plane_at_right_angles_to": "c", "direction_is_clear_of_the_k_point_error": true, "orbital_moments_μB": {"spins along c": {"Mn": 0.012, "C": -0.004}, "spins along a": {"Mn": 0.026, "C": 0.001}}}, "structure": {"cell": {"a": 4.04, "c": 4.029}, "sites": [["Mg", "1a", 0, 0, 0], ["Mn", "2e", 0, 0.5, 0.5], ["Ru", "1c", 0.5, 0.5, 0], ["C", "1d", 0.5, 0.5, 0.5]], "relaxed_in": "r²SCAN", "starting_structure": "a calculated one from the Alexandria database"}, "ground_state": {"method": "r²SCAN", "program": "dft", "energy_above_hull_meV_per_atom": 0, "magnetic_order": "antiferromagnetic"}, "notes_on_the_results": {"notes": ["In the calculated order, spins are parallel out to 2.86 Å, and opposed in 1/3 of the Mn–Mn pairs at 4.04 Å and in all at 4.94 Å. The real crystal's pattern can be another.", "Spin–orbit coupling is added to the collinear state by second variation. In r²SCAN the spin moments within atomic spheres are Mn ±3.13, C ±0.14 μB.", "The spins lie in the plane at right angles to c. Along c they cost 0.40 meV per magnetic atom more, so K = −1.96 MJ/m³, to within about 0.07 from the k-points and how they are summed.", "In meV per magnetic atom, the energy along a less that along c is made of −0.206 from spin–orbit coupling in second variation with smearing, −0.016 from removing the smearing and −0.181 from the dipolar fields between the atoms (without a sample's shape). Half the change in each element's spin–orbit energy is Mg +0.000, Mn −0.127, Ru −0.067, C −0.001. That splits what two elements cause together equally between them, and would add up to the first part if second order were exact.", "Orbital moments are means over a site's atoms, projected on orthogonalised (Löwdin) atomic orbitals, in second variation, and positive where parallel to the atom's spin.", "The dipolar part is summed over the spin density of the run without spin–orbit coupling. It leaves out each atom's field on itself, taking an atom to be all the points that lie nearest to it. With touching spheres as the atoms, it would be −0.172 meV per magnetic atom, in place of −0.181.", "In its projected form, r²SCAN sees the spin density only along the direction that is being tested, so a tilt of the spins away from that direction has no exchange field. Symmetry lets the spins cant when they lie along some of these directions. The projected form leaves out the energy of that canting, which can exceed the whole anisotropy, and reverse its sign.", "The finest k-mesh has 3,240 points. The directions' energies are summed on it by tetrahedra, which have no smearing but converge more slowly with the k-mesh. The density, the spin and orbital moments and the elements' shares have a Gaussian smearing of 0.1 eV. The PAW data and the cutoff, of 528 eV, are the defaults of the DFT code."]}, "run_times": {"this_property": ["r²SCAN single point (10 atoms, 405 k-points, spin-polarised): 15 s on 4 vCPUs (Intel Xeon).", "NumPy and SciPy, dipolar sum over the spin density: 4 s on 4 vCPUs (Intel Xeon).", "r²SCAN single point with force-theorem magnetic anisotropy, continued from the converged state (10 atoms, 405 k-points, 3,240-point k-mesh for the non-self-consistent bands, spin-polarised): 2.7 min on 4 vCPUs (Intel Xeon).", "Together these used 12 vCPU-minutes."]}}